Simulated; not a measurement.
{"formula": "Sr4BiO6", "space_group": "R-3c", "property": "a calculation that gave no result", "of": {"calculation": "the phonons' Boltzmann equation", "settings": {"functional": "r2SCAN", "temperature": 300, "grain": 100}}, "method": {"name": "the phonons' Boltzmann equation, for the crystal as relaxed in r²SCAN", "program": "dft"}, "notes": ["The remaining notes are on the crystal's structure and ground state.", "Without a U, r²SCAN can turn an insulating oxide or halide with moments into a metal.", "r²SCAN can give a metal moments that are too large, or that the real one lacks, and can choose the wrong order."], "caution": "The crystal's structure or ground state is in some doubt; see the notes after the results.", "structure": {"cell": {"a": 10.137, "c": 12.242}, "sites": [["Sr", "6a", 0, 0, 0.25], ["Sr", "18e", 0.3562, 0, 0.25], ["Bi", "6b", 0, 0, 0], ["O", "36f", 0.0323, 0.1936, 0.3924]], "relaxed_in": "r²SCAN", "starting_structure": "a calculated one from the Alexandria database"}, "ground_state": {"method": "r²SCAN", "program": "dft", "energy_above_hull_meV_per_atom": 93, "magnetic_order": "ferromagnetic", "kind_of_order_is_decided_in_this_method": false}, "notes_on_the_results": {"notes": ["The conductivity isn't settled, since in 12 of the 32 pairs of displaced supercells the electrons settled with other magnetic moments than the crystal's at rest. The supercells have other k-points and another smearing than the ground state, which can change a metal's moments too.", "The remaining notes are on the crystal's structure and ground state.", "The magnetic order is undecided, since no order with opposed spins was tried.", "The ground state's Fermi level lies about 0.9 eV above a gap of about 1.1 eV, with 2 electrons between them for every 22 atoms, and about 0.7 eV below a gap of about 1.9 eV, with 2 holes between them for every 22 atoms.", "By the formula's charges, its Bi has a partly filled s shell, so in the real crystal those ions may split into two valences, and have no moments. In our tests the lowest forms of BaBiO₃, SrBiO₃ and BiO₂ had two Bi sites and no moments."]}, "run_times": {"this_calculation": ["Drawing of randomly displaced supercells: 3 s on 4 vCPUs (AMD EPYC).", "r²SCAN single point, 68 runs (spin-polarised): from 58 s (66 atoms, 18 k-points) to 9.3 min (88 atoms, 24 k-points) on 16 vCPUs (AMD EPYC), summing to 3.1 h.", "Together these used 49 vCPU-hours."]}}